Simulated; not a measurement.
{"formula": "Ni31Si12", "space_group": "P321", "property": "relaxed structure and ground state", "method": {"name": "r²SCAN+D4", "program": "dft", "in_general": "The crystal is relaxed with density functional theory in a plane-wave PAW code, using r²SCAN+D4, with spin. That is r²SCAN, a meta-GGA functional, with the D4 correction for dispersion forces. DFT starts from a learned potential's guess (PET-MAD or PET-OMat) where that lies near the starting structure, and from the starting structure too where the guess goes far. A few collinear magnetic orders are tried wherever a moment survives, and the relaxation keeps the starting symmetry unless such an order lowers it. All this is at 0 K, for perfectly ordered crystals, without zero-point energy, spin–orbit coupling or a Hubbard U. D4 adds an attraction between pairs of atoms, whose strength goes by their elements, their numbers of neighbours and their estimated charges, and a term for triples. For many elements the pairs' strength can change abruptly with the number of neighbours, which put steps of up to 40 meV per atom in the energies of their measured crystals as we scaled the cells. Such steps turned up with Be, Na, Mg, K, Ca, Cr, Mn, Fe, Co, Ni, Rb, Sr, Tc, Ru, Pd, In, Sn, Cs, Ba, Eu, Re, Os, Tl and Pb, though seldom with some of them. Smaller ones, of up to about 7 meV per atom, also turned up with some of the other elements, most often Mo and W."}, "notes": ["The dispersion term of r²SCAN+D4 can change abruptly with an atom's number of neighbours. As we scaled measured crystals' cells, this put steps of up to 12 meV per atom in the energies of some with Ni. We didn't check this crystal or its elements' references for such a step. One could make its cell and energy wrong."], "structure": {"cell": {"a": 6.576, "c": 12.112}, "sites": [["Ni", "1a", 0, 0, 0], ["Ni", "2c", 0, 0, 0.4027], ["Ni", "2d", "1/3", "2/3", 0.0667], ["Ni", "2d", "1/3", "2/3", 0.5729], ["Ni", "6g", 0.0336, 0.3578, 0.1949], ["Ni", "6g", 0.0365, 0.7022, 0.6978], ["Ni", "6g", 0.0599, 0.6921, 0.9035], ["Ni", "6g", 0.0784, 0.4119, 0.4046], ["Si", "2c", 0, 0, 0.2067], ["Si", "2d", "1/3", "2/3", 0.2736], ["Si", "2d", "1/3", "2/3", 0.7751], ["Si", "3e", 0.3508, 0, 0], ["Si", "3f", 0.6821, 0, 0.5]], "relaxed_in": "r²SCAN+D4", "starting_structure": "a measured one from the Crystallography Open Database", "before_relaxation": {"space_group": "P321", "cell": {"a": 6.671, "c": 12.288}, "sites": [["Ni", "1a", 0, 0, 0], ["Ni", "2c", 0, 0, 0.4049], ["Ni", "2d", "1/3", "2/3", 0.0667], ["Ni", "2d", "1/3", "2/3", 0.5717], ["Ni", "6g", 0.034, 0.358, 0.1935], ["Ni", "6g", 0.038, 0.702, 0.6983], ["Ni", "6g", 0.064, 0.691, 0.9046], ["Ni", "6g", 0.079, 0.413, 0.4036], ["Si", "2c", 0, 0, 0.213], ["Si", "2d", "1/3", "2/3", 0.274], ["Si", "2d", "1/3", "2/3", 0.775], ["Si", "3e", 0.349, 0, 0], ["Si", "3f", 0.682, 0, 0.5]]}}, "values": {"volume_Å3_per_atom": 10.55, "density_g_per_cm3": 7.9, "formation_energy_eV_per_atom": -0.491, "band_gap_eV": 0.0, "magnetic_order": "none"}, "measured": ["Measured at an unlisted temperature: a = 6.671 Å and c = 12.288 Å (Frank and Schubert, Acta Crystallographica B 27, 916, 1971; COD 2106046). The relaxed volume is 4.2% smaller. In the measured cell, the relaxed fractional coordinates put every atom within 0.08 Å of its measured place."], "notes_on_the_results": {"notes": ["Relaxed Ni₃₁Si₁₂: space group P321, 43 atoms in the primitive cell, 10.55 Å³ per atom, 7.90 g/cm³", "Neighbours: Ni1 has 5 Si (3 at 2.31 and 2 at 2.50 Å) and 6 Ni at 2.53 Å. Ni2 has 7 Ni (1 at 2.36, 3 at 2.42 and 3 at 2.49 Å) and 4 Si (1 at 2.37 and 3 at 2.40 Å). Ni3 has 4 Si (3 at 2.28 and 1 at 2.51 Å) and 9 Ni (3 at 2.51, 3 at 2.53 and 3 at 2.73 Å). Ni4 has 4 Si (3 at 2.41 and 1 at 2.45 Å) and 9 Ni (3 at 2.50, 3 at 2.57 and 3 at 2.64 Å). Ni5 has 4 Si at 2.22 to 2.37 Å and 8 Ni at 2.43 to 2.66 Å [anticuboctahedron]. Ni6 has 4 Si at 2.28 to 2.45 Å and 9 Ni at 2.42 to 2.76 Å. Ni7 has 5 Si at 2.29 to 2.82 Å and 8 Ni at 2.43 to 2.73 Å. Ni8 has 3 Si (1 at 2.27, 1 at 2.31 and 1 at 2.38 Å) and 8 Ni at 2.48 to 2.76 Å. Si1 has 11 Ni at 2.25 to 2.61 Å. Si2 has 10 Ni at 2.22 to 2.51 Å. Si3 and Si5 have 10 Ni at 2.27 to 2.45 Å. Si4 has 11 Ni (9 at 2.28 to 2.38 and 2 at 2.82 Å). The shortest Si–Si distance is 3.40 Å.", "Formation energy: −0.491 eV per atom, from ferromagnetic fcc Ni (space group Fm-3m) and Si (space group Fd-3m).", "Magnetism: no moments. No lower state came from starting with parallel or opposed spins.", "Band gap (r²SCAN+D4): none, so it is a metal. The density of states at the Fermi level, averaged over about 0.1 eV, is 0.56 per eV per atom."]}, "run_times": {"this_calculation": ["The learned potential PET-OMat, first guess at the structure, which DFT may not use (43 atoms): 7 s on 4 vCPUs (AMD EPYC).", "r²SCAN+D4 single point, 16 runs: from 23 s (43 atoms, 81 k-points, light settings) to 6.3 min (86 atoms, 54 k-points, spin-polarised, light settings) on 16 vCPUs, summing to 19 min.", "r²SCAN+D4 relaxation (43 atoms, 108 k-points, 5 steps): 62 s on 16 vCPUs (Intel Xeon).", "r²SCAN+D4 single point with band energies (43 atoms, 144 k-points, bands at 69 k-points): 77 s on 16 vCPUs (AMD EPYC).", "Together these used 5.7 vCPU-hours."]}}